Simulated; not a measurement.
{"formula": "NdNi2Sn2", "space_group": "P4/nmm", "property": "orbital make-up of the electronic states", "method": {"name": "r²SCAN, with Löwdin's projections of the states", "program": "our DFT code", "known_error": "In our tests on 61 crystals, our DFT code and VASP agreed within 0.05 eV on a centre and 1 point on a share nine times in ten, but another choice of orbitals often changes a share by 10 to 60% of itself, and typically moves a centre by 0.1 eV, or by 0.3 for an early metal's d and 0.7 for a metal's p."}, "notes": ["Our DFT code projects the states on free atoms' orbitals, made orthogonal by Löwdin's method, and our own script averages over energy, so counts and shares are approximate.", "A shell's centre is the mean energy of the middle 80% of its filled states, over all its element's atoms, and its marks are the means around their 10% and 90% points. Its count includes its share of the bonds, so a formally empty shell has one too.", "Energies are from the Fermi level, and states are counted down to −12 eV, or −17 for Nd 5d, Sn 5s and Sn 5p. A shell may have gaps between its marks, so its centre is a mean and needn't be a level. Weight in a distant band can pull a mark far out, and the centre too.", "Densities of states are of both spins, and are converged to about 5%, except beside narrow peaks and in dips. Those at the Fermi level are averaged over about 0.1 eV, so beside a steep edge they take in its tail.", "The rest of the states lies in shells that aren't named, such as most elements' outer s, or in no orbital, as between the atoms. Most metals' empty p shells aren't projected on, so their neighbours' counts and shares take in part of that weight.", "The d shell of Nd is wide enough to take in part of the neighbours' states, so its weight in the filled states and at the Fermi level can be too high.", "These states are calculated without spin–orbit coupling, which would split Sn 5p.", "The remaining notes are on the crystal's structure and ground state.", "Nd is calculated as trivalent, with its 4f electrons held in the core, so their moment and levels are left out. Its PAW file is pslibrary's, regenerated with an added f projector that was set by agreement with VASP.", "The ground state's values with spin–orbit coupling are our DFT code's without it, plus the changes that VASP finds in r²SCAN, since our DFT code can't add it with our PAW files that hold 4f electrons in the core."], "caution": "The crystal's structure or ground state is in some doubt; see the notes after the results.", "structure": {"origin_choice": 2, "cell": {"a": 4.417, "c": 10.113}, "sites": [["Nd", "2c", 0.25, 0.25, 0.2386], ["Ni", "2a", 0.75, 0.25, 0], ["Ni", "2c", 0.25, 0.25, 0.627], ["Sn", "2b", 0.75, 0.25, 0.5], ["Sn", "2c", 0.25, 0.25, 0.8749]], "relaxed_in": "r²SCAN", "starting_structure": "a calculated one from the Materials Project"}, "values": {"filled_shells": {"Nd 5d": {"electrons_per_atom": 2.3, "centre_eV": -2.32, "lower_mark_eV": -6.8, "upper_mark_eV": -0.3}, "Ni 3d": {"electrons_per_atom": 8.9, "centre_eV": -1.77, "lower_mark_eV": -2.9, "upper_mark_eV": -0.8}, "Sn 5s": {"electrons_per_atom": 1.4, "centre_eV": -7.85, "lower_mark_eV": -9.8, "upper_mark_eV": -3.8}, "Sn 5p": {"electrons_per_atom": 2.9, "centre_eV": -3.05, "lower_mark_eV": -6.0, "upper_mark_eV": -0.7}}, "states_at_the_fermi_level_per_eV_per_atom": 0.57, "mean_states_per_eV_per_atom_in_ranges_from_the_fermi_level": {"−1.5 to 0 eV": 1.1, "−0.3 to 0 eV": 0.65, "0 to 0.3 eV": 0.5, "0 to 1.5 eV": 0.37}, "shares_at_the_fermi_level_percent": {"Ni 3d": 41, "Nd 5d": 27, "Sn 5p": 24, "Sn 5s": 2, "the rest": 6}, "states_at_the_fermi_level_per_eV_per_atom_of_its_element": {"Nd 5d": 0.77, "Ni 3d": 0.58, "Sn 5s": 0.033, "Sn 5p": 0.34}}, "ground_state": {"method": "r²SCAN", "program": "our DFT code", "energy_above_hull_meV_per_atom": 0, "magnetic_order_without_4f_moments": "none"}, "notes_on_the_results": {"notes": ["Within 1.5 eV of the Fermi level the density of states, per eV and atom and averaged over about 0.1 eV, is highest (2.69) at the lower end of that range. Within 1.5 eV of the Fermi level it is lowest (0.16) at +1.40 eV.", "The remaining notes are on the crystal's structure and ground state.", "Learned potentials relaxed some other structures of this formula and put them higher, and DFT didn't calculate them, so one may still be lower."]}, "run_times": {"this_property": ["Our DFT code, r²SCAN single point with density of states (10 atoms, 256 k-points, 1,575-point k-mesh for the density of states): 23 s on 16 vCPUs (AMD EPYC)."]}}